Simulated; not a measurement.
{"formula": "Ag2CdF6", "space_group": "P-1", "property": "Bader charges", "method": {"name": "r²SCAN, with Bader's analysis of the density", "program": "our DFT code", "known_error": "In our tests on over 100 crystals, our DFT code's and VASP's mean charges of an element differed by 0.01 e in the median, and by about 0.3 e at most, in perchlorates, where our DFT code's match a calculation with all the electrons."}, "notes": ["A Bader charge is not an oxidation state: in a salt it's usually smaller, and in an alloy it also counts how the atoms share the space.", "Our own script averages the atoms' charges, and gives any maximum of the density on a bond between two like atoms of a non-metal or metalloid to those atoms.", "The remaining notes are on the crystal's structure and ground state.", "r²SCAN can choose the wrong magnetic order, or give one to a crystal that really has none."], "caution": "The crystal's structure or ground state is in some doubt; see the notes after the results.", "values": {"mean_charges_e": {"Ag": 1.28, "Cd": 1.54, "F": -0.68}, "mean_basin_volumes_Å3": {"Ag": 15.1, "Cd": 14.0, "F": 12.9}}, "structure": {"cell": {"a": 3.915, "b": 5.48, "c": 6.228, "alpha": 104.42, "beta": 105.38, "gamma": 98.21}, "sites": [["Ag", "2i", 0.3501, 0.3338, 0.6688], ["Cd", "1a", 0, 0, 0], ["F", "2i", 0.1305, 0.8883, 0.3332], ["F", "2i", 0.1932, 0.3894, 0.3284], ["F", "2i", 0.4704, 0.7584, 0.0123]], "relaxed_in": "r²SCAN", "starting_structure": "a calculated one from the Alexandria database"}, "ground_state": {"method": "r²SCAN", "program": "our DFT code", "energy_above_hull_meV_per_atom": 48, "magnetic_order": "antiferromagnetic"}, "notes_on_the_results": {"notes": ["The remaining notes are on the crystal's structure and ground state.", "The crystal's relaxation began in space group C2/m with 9 atoms in the primitive cell, and didn't keep that symmetry.", "A non-collinear magnetic order, of which none was calculated, is likely to be lower.", "Without a U, the gap in r²SCAN of a compound with moments on an open d shell can be several times too narrow."]}, "run_times": {"this_property": ["Our DFT code, r²SCAN single point with Bader charges (18 atoms, 180 k-points, spin-polarised): 2.6 min on 4 vCPUs (Intel Xeon)."]}}